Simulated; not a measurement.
{"formula": "C10H10Cl2N6O2Zn", "space_group": "P2_1/m", "property": "effective masses", "method": {"name": "r²SCAN+rVV10 without spin–orbit coupling or phonons, as the bare bands' conductivity masses, averaged over each edge's carriers at 300 K", "program": "The DFT code and BoltzTraP2 26.3.1"}, "notes": ["A carrier's mass is the harmonic mean over directions.", "The distance to the next band is the least at one k-point, among the states within 0.1 eV of the edge.", "Values are capped at 50 mₑ. A heavier mass is only rough, and the interpolation's noise can make it far too light.", "Coordinates of k are in the reciprocal axes of the conventional cell.", "The remaining notes are on the crystal's structure and ground state.", "In a crystal of molecules, the gap in r²SCAN+rVV10 was typically 35 to 45% narrower than by G₀W₀ in our tests."], "caution": "Some of these results are doubtful; see the notes after them.", "values": {"electron_mass_mₑ": 3.0, "electron_masses_by_direction_mₑ": {"along b": 1.9, "along c": 2.1, "normal to the bc plane": "over 50"}, "electron_density_of_states_mass_mₑ": 5.1, "effective_density_of_conduction_states_at_300_K_per_cm3": 2.9e+20, "conduction_bottom_at": "Γ", "distance_to_the_next_conduction_band_eV": 0.0, "hole_mass_mₑ": 5.1, "hole_masses_by_direction_mₑ": {"at 3° from c": 1.8, "along b": 46, "at 3° from the normal to the bc plane": 48}, "hole_density_of_states_mass_mₑ": 8.9, "effective_density_of_valence_states_at_300_K_per_cm3": 6.7e+20, "valence_top_at": "zone-boundary point k = (0.5, 0, 0)", "distance_to_the_next_valence_band_eV": 0.0}, "structure": {"cell": {"a": 5.226, "b": 19.019, "c": 6.815, "beta": 103.72}, "sites": [["Zn", "2e", 0.1436, 0.25, 0.1977], ["C", "4f", 0.218, 0.6041, 0.7167], ["C", "4f", 0.4103, 0.6506, 0.6853], ["C", "4f", 0.3628, 0.1362, 0.9852], ["C", "4f", 0.4459, 0.5888, 0.042], ["C", "4f", 0.4742, 0.5546, 0.2433], ["O", "4f", 0.3145, 0.0598, 0.6281], ["N", "4f", 0.2355, 0.5734, 0.8947], ["N", "4f", 0.2663, 0.5193, 0.2715], ["N", "4f", 0.3832, 0.1668, 0.1644], ["H", "4f", 0.0477, 0.5928, 0.595], ["H", "4f", 0.0989, 0.5159, 0.1617], ["H", "4f", 0.198, 0.1508, 0.8626], ["H", "4f", 0.2789, 0.0079, 0.4038], ["H", "4f", 0.3973, 0.6757, 0.5405], ["Cl", "2e", 0.1397, 0.25, 0.5194], ["Cl", "2e", 0.8164, 0.25, 0.9276]], "relaxed_in": "r²SCAN+rVV10", "starting_structure": "a measured one from the Crystallography Open Database"}, "ground_state": {"method": "r²SCAN+rVV10", "program": "dft", "energy_above_hull_meV_per_atom": 194, "magnetic_order": "none"}, "notes_on_the_results": {"notes": ["Electrons, whose edge lies at Γ: 1.92 mₑ along b, 2.08 along c and 120 normal to the bc plane, with a harmonic mean of 2.97. Their density-of-states mass, with all bands and valleys, is 5.14 mₑ. At the edge's own wavevector, the next band lies 0.18 eV higher. Among the states within 0.1 eV of the edge, that vertical distance falls to zero.", "The remaining notes are on the crystal's structure and ground state.", "Its volume ends 7% smaller than in the measured structure from which it began. The calculation leaves out thermal and zero-point expansion."], "on_the_method": {"known_error": "We have no test on crystals of molecules or on bands as narrow as its holes', whose masses depend strongly on the functional, and whose real carriers often hop as small polarons."}}, "run_times": {"this_property": ["r²SCAN+rVV10 single point with band energies, 7 runs (62 atoms, 16 k-points): from 9 s (bands at 1 k-point) to 73 s (bands at 320 k-points) on 16 vCPUs, summing to 4.6 min.", "BoltzTraP2, band interpolation and Boltzmann transport (62 atoms, 15 bands, 681 irreducible k-points): 21 s on 4 vCPUs (AMD EPYC).", "Together these used 75 vCPU-minutes."]}}